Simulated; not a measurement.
{"material": "amorphous C₇₆Si₁₃H₁₁ at 2.265 g/cm³", "nominal_atomic_percent": {"C": 76.0, "H": 11.0, "Si": 13.0}, "how_its_cells_were_made": "Learned potentials (NEPs) cooled 6 melts of about 108 atoms (starting temperature 4000 K) at 35 to 140 K/ps, at the stated density. Of several coolings of each, the amorphous one of lowest energy was annealed by the learned potential PET-MAD. The amorphous ones were 5 from NEP89. VASP, in r²SCAN+rVV10 without spin, then relaxed each glass's atoms at 0 K. Springs hindered gas molecules from forming while it was hot. The density is an input. So fast a quench leaves far more dangling bonds than a real film has, and the composition may really crystallise or unmix.", "remarks": ["Some of these results are doubtful; see the notes after them."], "cell": "Number 4 of 5. One cell's values scatter about the glass's.", "atoms_in_the_cell": {"C": 82, "H": 12, "Si": 14}, "structure": {"method": "A learned potential's quench, last relaxed in r²SCAN+rVV10 by our DFT code.", "cubic_cell_side_angstrom": 10.064, "positions_angstrom": {"C": [[1.47, 5.24, 8.68], [0.04, 9.53, 1.44], [8.68, 1.51, 4.49], [2.54, 4.81, 6.51], [0.0, 6.65, 4.12], [0.25, 5.68, 3.13], [1.85, 4.42, 9.88], [3.24, 3.85, 5.71], [5.59, 9.67, 5.9], [4.37, 9.71, 9.77], [7.98, 3.25, 6.5], [7.37, 9.44, 8.23], [7.6, 2.04, 10.01], [7.35, 7.17, 6.72], [2.79, 5.12, 0.6], [3.2, 6.09, 6.62], [5.59, 8.93, 4.72], [5.29, 6.23, 0.28], [1.01, 1.48, 3.81], [0.69, 3.24, 7.24], [0.42, 8.76, 5.29], [8.78, 4.74, 9.29], [1.74, 3.08, 9.98], [8.94, 4.27, 1.78], [8.99, 2.83, 5.28], [2.4, 6.39, 8.83], [1.53, 4.46, 7.39], [4.72, 7.71, 2.76], [2.75, 2.54, 5.31], [4.18, 8.36, 9.23], [8.24, 5.91, 8.62], [6.24, 4.01, 0.74], [9.59, 4.51, 3.08], [9.11, 8.92, 5.56], [8.94, 4.11, 4.35], [5.12, 4.93, 0.67], [8.94, 6.51, 4.92], [9.76, 1.08, 3.56], [8.62, 1.85, 9.09], [9.65, 8.33, 0.82], [9.33, 0.6, 9.11], [7.21, 7.93, 8.06], [0.92, 0.4, 0.77], [0.86, 7.76, 4.36], [3.75, 1.78, 4.7], [3.04, 6.95, 7.73], [9.03, 8.26, 9.6], [3.88, 4.29, 1.05], [6.59, 3.13, 9.85], [8.63, 0.26, 5.73], [7.89, 4.76, 6.36], [1.43, 9.52, 5.89], [7.76, 5.81, 7.27], [0.37, 2.8, 5.82], [2.11, 1.12, 2.97], [2.11, 7.82, 3.81], [8.23, 7.27, 8.96], [2.74, 9.37, 5.55], [4.87, 5.52, 4.91], [2.42, 2.37, 0.97], [7.11, 0.95, 0.8], [6.41, 1.09, 2.15], [2.97, 6.43, 0.04], [4.24, 9.62, 1.13], [8.28, 7.68, 5.52], [3.1, 8.65, 4.36], [4.5, 4.17, 5.12], [1.35, 2.3, 5.0], [6.64, 2.35, 6.66], [1.9, 1.15, 1.5], [8.66, 9.5, 8.96], [4.46, 8.52, 3.94], [4.19, 7.29, 0.27], [8.49, 5.18, 5.13], [4.31, 8.21, 1.53], [3.42, 1.21, 3.46], [3.77, 8.16, 7.96], [3.7, 2.89, 1.32], [0.61, 0.74, 9.52], [4.23, 6.41, 5.75], [9.41, 9.95, 2.69], [9.06, 4.6, 0.52]], "H": [[0.79, 5.98, 2.24], [9.36, 7.53, 1.5], [6.3, 6.55, 0.06], [4.61, 7.4, 5.86], [7.12, 8.52, 1.19], [1.16, 0.05, 6.76], [0.46, 5.66, 8.8], [9.4, 0.74, 6.36], [2.4, 7.1, 3.05], [6.22, 7.61, 8.39], [6.37, 7.04, 6.29], [9.39, 9.09, 3.37]], "Si": [[7.1, 4.21, 2.37], [5.68, 2.44, 8.33], [7.04, 0.43, 6.65], [4.01, 9.66, 6.8], [7.55, 9.63, 2.1], [9.05, 3.3, 8.1], [4.57, 1.2, 2.04], [5.45, 2.54, 5.08], [3.76, 1.14, 8.49], [5.86, 6.19, 3.39], [1.56, 2.0, 8.55], [7.08, 2.14, 3.52], [6.18, 0.31, 9.39], [7.08, 8.13, 3.98]]}}, "density": {"method": "It's an input.", "g_per_cm3": 2.27}, "pressure": {"method": "The static pressure at that density, in r²SCAN+rVV10 by our DFT code.", "known_error": "It was within 1.5 GPa of VASP's in 19 films. It depends on the quench, and isn't a prediction of a deposited film's stress.", "gpa": 1.5}, "thermal_conductivity": {"method": "Calculated by the harmonic theory of Allen and Feldman, in r²SCAN+rVV10 without spin, by our plane-wave PAW DFT code. That relaxed the cell's atoms again at its volume, to 0.003 eV/Å, and found its force constants by perturbation theory, at 500 eV and the k-point (¼, ¼, ¼). They were interpolated to 4×4×4 wavevectors. The long-ranged forces of the Born charges are left out in this cell, where the filled and empty levels at that k-point, which may be a defect's, lie within 0.5 eV, and the levels there are smeared by 0.05 eV. A mode's diffusivity sums its couplings to the others by the heat flux, and we gave that sum's delta function a Gaussian's standard deviation of 2.3 meV, which is four spacings of the lower half of the modes. The modes have Bose–Einstein statistics, and the structure is frozen at every temperature. Anharmonicity, the long free paths of sound waves, any electrons' heat and a film's interfaces are left out.", "known_error": "It failed its check, and can read far too low. For 17 films of silicon nitride, silicon and carbon at room temperature, it gave a median 0.7 of the measured value, and 0.4 to 1.0 for eight in ten. It told them apart no better than one constant does. Hydrogenated silicon came out at a third of the measured value, and a bulk diamond-like carbon at under a tenth. Three carbon films read 0.8 to 1.5 at room temperature, and 0.4 to 0.9 at 100 K.", "cautions": ["Some of these results are doubtful; see the notes after them."], "at_300_k_w_per_m_k": 1.1, "along_x_y_and_z_at_300_k_w_per_m_k": [1.02, 1.08, 1.2], "by_temperature_w_per_m_k": {"100 K": 0.392, "150 K": 0.631, "200 K": 0.828, "250 K": 0.983, "300 K": 1.1, "400 K": 1.27, "500 K": 1.38, "600 K": 1.45}, "notes_on_the_results": {"cautions": ["In this cell, halving or doubling the Gaussian changes the value at 100 K by 18%."]}}, "notes_on_the_results": {"remarks": ["1 of the 6 melts ended with crystallites or stacked layers, and is left out."]}, "run_times": ["r²SCAN+rVV10 relaxation, perturbation theory and Allen–Feldman sums in our DFT code (108 atoms): 505 s on 16 vCPUs (AMD EPYC)."]}